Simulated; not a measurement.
{"formula": "ZrPd2Pt", "space_group": "Cmcm", "property": "optical response and colour of a metal", "method": {"name": "r²SCAN", "program": "dft", "known_error": "In our tests on 21 metals, its reflectance near 633 nm missed the measured one by 4 percentage points in the median, but by 19 to 28 in copper, TiN and AuAl₂, and in an earlier test by 38 in VN."}, "notes": ["The spectrum is that of independent particles, without local fields or spin–orbit coupling. The free electrons' damping isn't calculated, but taken as 0.1 eV. The transitions between bands are smeared by 0.1 eV, and their lifetimes, which would smooth peaks and dips, are left out.", "A reflectance is a flat surface's at normal incidence, and the colour is that of its mirror reflection in daylight. They and ε are means over polarisations. The film is free-standing and has that mean ε, and the sunlight is AM1.5G. The sphere is far smaller than the wavelength, and a value for a range is a mean over photon energy. The dip is the lowest clear local minimum from 390 to 750 nm, and its place is only rough.", "The lowest plasmon is taken as the first energy at which ε₁ rises through zero with an ε₂ under 2, or under 5 if that zero is sharp. The strongest peak of energy loss can lie far higher. Over 8 eV ε₁ often grazes zero, so the plasmon can be many eV wide, and another zero could have counted. Its energy hasn't been tested against measurement."], "structure": {"cell": {"a": 5.636, "b": 9.832, "c": 4.652}, "sites": [["Zr", "4c", 0, 0.1699, 0.25], ["Pd", "8g", 0.2471, 0.4202, 0.25], ["Pt", "4c", 0, 0.6661, 0.25]], "relaxed_in": "r²SCAN", "starting_structure": "a calculated one from the Alexandria database"}, "values": {"unscreened_plasma_energy_of_free_electrons_eV": 3.31, "least_unscreened_plasma_energy_over_polarisations_eV": 2.79, "polarisation_of_plasmon_and_onset": "along c", "lowest_plasmon_eV": 22.83, "interband_onset_eV": null, "reflectance_percent": {"450 nm": 57, "550 nm": 59, "633 nm": 54, "650 nm": 53}, "permittivity_at_633_nm": {"ε1": 22, "ε2": 27}, "dip_in_reflectance": {"wavelength_nm": 720, "reflectance_percent": 50}, "interband_ε2": {"0.5 eV": 15, "0.75 eV": 14, "1 eV": 22, "1.25 eV": 28, "1.5 eV": 25, "2 eV": 29, "3 eV": 24, "5 eV": 11}, "colour_CIELAB": {"L*": 81, "a*": -5, "b*": 1, "C*": 5}, "sunlight_absorbed_by_an_opaque_piece_percent": 45, "daylight_through_a_10_nm_film_percent": 12, "width_of_hyperbolic_range_eV": 0.0, "absorption_of_a_small_sphere_in_water_um2_per_um3": {"400 to 700 nm": 8.3, "700 to 1350 nm": 3.1}, "mean_interband_ε2_from_800_to_2500_nm": 21}, "ground_state": {"method": "r²SCAN", "program": "dft", "energy_above_hull_meV_per_atom": 0, "magnetic_order": "none"}, "notes_on_the_results": {"notes": ["The free electrons' plasma energy is 3.31 eV (2.8 along a, 3.2 along b and 3.8 along c). The plasmon is given for light polarised along c, where the crystal conducts best. That polarisation's ε₁ first rises through zero at 0.72 eV, but with an ε₂ of 22 that is too damped to count as a plasmon. The lowest zero that is sharp, or has little loss, is the plasmon at 22.83 eV.", "Up to 8 eV, the mean ε₂ of the transitions between bands has local peaks of 28 at 1.3 eV and 37 at 2.3 eV. For light polarised along c, the ε₂ of the transitions between bands is already over 1 at 0.3 eV, the lowest energy that is looked at, so no onset is given. A clear window, in which it stays under 1 just above the plasmon, is looked for only where the plasmon lies under 5 eV.", "Between 0.5 and 5 eV, a small sphere of it in water absorbs with its most prominent peak at 1.63 eV, where its cross-section for each volume is 4.7 μm² per μm³ and ε is 8.5 + 21i for the polarisation that absorbs most. By 5 eV that cross-section has risen further, to 51. The sphere's plasmon needs ε₁ near −3.5 and a small ε₂.", "From 2.28 eV to 4.35 eV, ε₁ is negative for one polarisation and positive for another, and that is the widest of several such stretches. But to count as hyperbolic it has to be larger in size than ε₂ in both, and no such range is 0.05 eV wide. Within that stretch it comes nearest at 2.48 eV, where ε is 10 + 37i along a, −1.7 + 43i along b and −5.4 + 22i along c."]}, "run_times": {"this_property": ["r²SCAN single point with independent-particle optics (8 atoms, 504 k-points, 252-point k-mesh for the optics, 148 bands, k·p interpolation between the k-points): 2.5 min on 4 vCPUs (Intel Xeon)."]}}